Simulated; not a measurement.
{"formula": "La2RuCu3", "space_group": "Cm", "property": "electric field gradients and quadrupole couplings", "method": {"name": "r²SCAN", "program": "dft", "known_error": "In our tests on 74 crystals, 83 quadrupole couplings of various elements lay typically 10% from the measured ones, and within 25% four times in five, though small ones can be far off."}, "notes": ["The gradients are for atoms at rest. Vzz is the tensor's principal value of largest size. A coupling is the size of eQVzz/h, for the isotope's tabulated quadrupole moment Q (Stone, IAEA, INDC(NDS)-0833, 2021). A site's number counts its element's sites in the structure's order."], "caution": "Some of these results are doubtful; see the notes after them.", "structure": {"cell": {"a": 10.203, "b": 4.225, "c": 7.337, "beta": 131.12}, "sites": [["La", "2a", 0, 0, 0], ["La", "2a", 0.0875, 0, 0.5902], ["Ru", "2a", 0.4201, 0, 0.6292], ["Cu", "2a", 0.3866, 0, 0.2041], ["Cu", "2a", 0.7186, 0, 0.4088], ["Cu", "2a", 0.7229, 0, 0.0377]], "relaxed_in": "r²SCAN", "starting_structure": "a calculated one from the Alexandria database"}, "values": {"sites": {"La1": {"Vzz_1e21_V_per_m2": 4.81, "asymmetry": 0.84, "isotope": "139La", "quadrupole_coupling_size_MHz": 23.9, "highest_NQR_line_MHz": 4.74}, "La2": {"Vzz_1e21_V_per_m2": -2.62, "asymmetry": 0.4, "isotope": "139La", "quadrupole_coupling_size_MHz": 13.1, "highest_NQR_line_MHz": 2.75}, "Ru": {"Vzz_1e21_V_per_m2": -8.06, "asymmetry": 0.13, "isotope": "101Ru", "quadrupole_coupling_size_MHz": 89.7, "highest_NQR_line_MHz": 26.8}, "Cu1": {"Vzz_1e21_V_per_m2": -1.31, "asymmetry": 0.4, "Vzz_axis": "towards a neighbouring Cu", "isotope": "63Cu", "quadrupole_coupling_size_MHz": 6.99, "highest_NQR_line_MHz": 3.58}, "Cu2": {"Vzz_1e21_V_per_m2": 2.85, "asymmetry": 0.05, "Vzz_axis": "towards a neighbouring Cu", "isotope": "63Cu", "quadrupole_coupling_size_MHz": 15.2, "highest_NQR_line_MHz": 7.58}, "Cu3": {"Vzz_1e21_V_per_m2": 4.19, "asymmetry": 0.7, "Vzz_axis": "at 76° to its shortest bond (to Cu)", "isotope": "63Cu", "quadrupole_coupling_size_MHz": 22.3, "highest_NQR_line_MHz": 12.0}}}, "ground_state": {"method": "r²SCAN", "program": "dft", "energy_above_hull_meV_per_atom": 63, "magnetic_order": "none"}, "notes_on_the_results": {"notes": ["By Löwdin's projections, Cu1's d orbitals hold 9.74 electrons, and dxy + dx²−y² − (dxz + dyz)/2 − dz² is −0.01, with z along the axis of Vzz; Cu2's d orbitals hold 9.72 electrons, and dxy + dx²−y² − (dxz + dyz)/2 − dz² is −0.01, with z along the axis of Vzz; Cu3's d orbitals hold 9.71 electrons, and dxy + dx²−y² − (dxz + dyz)/2 − dz² is 0.00, with z along the axis of Vzz. These counts move charge from anions to cations, so they compare only between sites with like neighbours, and to about 0.03 electron. A positive imbalance makes Vzz more positive, but uneven p orbitals, which aren't counted, often outweigh it.", "At La1, La2 and Ru, a coarser mesh of k-points may change the gradient by up to a quarter, or by 0.04 × 10²¹ V/m² where it is small.", "Where the asymmetry is near 1, Vzz's sign and axis say little.", "The remaining notes are on the crystal's structure and ground state.", "Started from a learned potential's guess instead, DFT relaxes the crystal into another form, with space group Cm and 20.33 Å³ per atom, which is 11 meV per atom lower, and which the energy above the hull doesn't count."]}, "run_times": {"this_property": ["r²SCAN single point with electric field gradients, 2 runs (6 atoms): 50 s (1,728 k-points) and 85 s (3,456 k-points) on 16 vCPUs (AMD EPYC).", "r²SCAN single point (6 atoms, 768 k-points): 73 s on 4 vCPUs (AMD EPYC).", "Together these used 41 vCPU-minutes."]}}